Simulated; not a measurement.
{"formula": "ScIn2CrS6", "space_group": "R3", "property": "magnetic ground state among collinear orders", "method": {"name": "r²SCAN", "program": "dft", "known_error": "On insulators without a U in our tests, it told rightly whether a magnet has a net moment or is an antiferromagnet in 124 of 135, missed measured ordered moments by 0.4 μB on average, and gave an order to 9 of 22 that really have none. Its competing phases and elements may have used any of our builds. Put on one zero, their energies agreed within 0.13 meV per atom in nine of ten, but about one magnetic run in fifty ended in another state."}, "notes": ["The moments are spins alone, and a site's is that within a sphere whose radius is about 0.4 of its atom's shortest bond.", "A label such as S2 counts that element's sites, in the structure's order."], "caution": "Some of these results are doubtful; see the notes after them.", "values": {"magnetic_order": "antiferromagnetic", "kind_of_order_is_decided_in_this_method": true, "net_moment_μB_per_formula_unit": 0.0, "site_moments_μB": {"Cr": [2.74, -2.74], "S2": [0.03, -0.03]}, "list_of_orders": [{"order": "the ground state's order (spins opposed in 2/3 of the Cr–Cr pairs at 6.42 Å and 2/3 at 6.85 Å)", "energy_meV_per_magnetic_atom": -3.9}, {"order": "spins opposed in 2/3 of the Cr–Cr pairs at 6.42 Å and 1/3 at 6.85 Å", "energy_meV_per_magnetic_atom": -2.4}, {"order": "parallel spins", "energy_meV_per_magnetic_atom": 0}, {"order": "spins opposed in none of the Cr–Cr pairs at 6.42 Å and all at 6.85 Å", "energy_meV_per_magnetic_atom": 2.9}]}, "structure": {"cell": {"a": 6.423, "c": 17.28}, "sites": [["Sc", "3a", 0, 0, 0], ["In", "3a", 0, 0, 0.2007], ["In", "3a", 0, 0, 0.7067], ["Cr", "3a", 0, 0, 0.5037], ["S", "9b", 0.0037, 0.6345, 0.7622], ["S", "9b", 0.0156, 0.3033, 0.5916]], "relaxed_in": "r²SCAN", "starting_structure": "a calculated one from the Alexandria database"}, "ground_state": {"method": "r²SCAN", "program": "dft", "energy_above_hull_meV_per_atom": 54}, "notes_on_the_results": {"notes": ["By their coarse meshes of k-points, the list's energies can be several meV off.", "Spins are opposed in 2/3 of the Cr–Cr pairs at 6.42 Å and in 2/3 at 6.85 Å. The spins form alternating (012) layers, 4.7 Å apart. With its spins parallel, the net moment is 3.00 μB per formula unit, which counts the spin outside the spheres too.", "This is the lowest state found from five collinear starts. The list's distances and energies, per Cr, are from rougher runs with fewer k-points, on the structure relaxed from parallel spins. With the full k-points, and relaxed only where that promised a gain, this state lies 3.8 meV per Cr below parallel spins. Relaxing this order promised next to no gain, so its structure is the one to which the parallel start relaxed. The list leaves out the state without moments, which lies at +2397.", "Without a U, the gap in r²SCAN of a compound with moments on an open d shell can be several times too narrow."]}}